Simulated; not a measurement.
{"formula": "Tl2BaSn2S4", "space_group": "C2/m", "property": "band gap", "method": {"name": "HSE06, without phonons or spin–orbit coupling, but for the values that name the coupling", "program": "dft", "known_error": "In our tests on 56 compounds of Tl, Pb or Bi, HSE06 without spin–orbit coupling missed the measured gap by 0.5 eV on average, and was usually too wide."}, "notes": ["HSE06's band edges were sought on its k-mesh, at points where the ground state's bands lie at or near their edges, and where its own levels pointed to a narrower gap. So a place that symmetry doesn't fix is usually taken from those bands, and is only rough.", "The change that spin–orbit coupling makes to the gap is from HSE06 made self-consistent with it.", "In our tests on 16 gaps under 4 eV, HSE06 with the coupling was 0.2 eV narrower than measured on average, and it can be 1 eV narrower in an ionic crystal.", "Coordinates of k are in the reciprocal axes of the conventional cell."], "structure": {"cell": {"a": 18.396, "b": 4.046, "c": 7.98, "beta": 117.49}, "sites": [["Tl", "4i", 0.1047, 0, 0.579], ["Ba", "2a", 0, 0, 0], ["Sn", "4i", 0.2923, 0, 0.899], ["S", "4i", 0.1861, 0, 0.2751], ["S", "4i", 0.4306, 0, 0.1906]], "relaxed_in": "r²SCAN+rVV10", "starting_structure": "a calculated one from the Alexandria database"}, "values": {"band_gap_eV": 0.85, "gap_type": "direct", "valence_top_at": "near k = (1, 0.14, −0.5)", "conduction_bottom_at": "near k = (1, 0.14, −0.5)", "least_direct_gap_eV": 0.85, "band_gap_with_spin_orbit_eV": 0.7, "gap_type_with_spin_orbit": "indirect, but nearly direct", "least_direct_gap_with_spin_orbit_eV": 0.73}, "ground_state": {"method": "r²SCAN+rVV10", "program": "dft", "energy_above_hull_meV_per_atom": 76, "band_gap_eV": 0.66, "band_gap_with_spin_orbit_eV": 0.51, "magnetic_order": "none"}, "notes_on_the_results": {"notes": ["The conduction bands are as low at a point near k = (1, 0.27, −0.5), to within 0.01 eV.", "The coupling changes the ground state's gap by at most a third, and on average narrows its direct gaps by under a third of the least one, so the bands are taken not to be inverted by it."]}, "run_times": {"this_property": ["HSE06 single point with band energies, 3 runs (9 atoms, bands at 6 k-points): from 14 s (36 k-points) to 35 s (80 k-points) on 16 vCPUs (Intel Xeon), summing to 67 s.", "HSE06+SOC single point with band energies (9 atoms, 36 k-points, bands at 2 k-points): 2.0 min on 16 vCPUs (Intel Xeon).", "Together these used 51 vCPU-minutes."]}}